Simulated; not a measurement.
{"formula": "Hf5Te4", "space_group": "I4/m", "property": "Raman spectrum", "method": {"name": "harmonic modes at Γ, from force constants by perturbation theory in r²SCAN", "program": "The DFT code, with our own scripts for the modes and their symmetries", "known_error": "In our tests on 8 metals, half of 23 measured Raman lines were met within 2.1%, but three were 13 to 15% off."}, "notes": ["Only a few kinds of bond are examined in naming a mode's motion, so it may also stretch others.", "The lines' areas aren't calculated.", "The k-points can move a metal's low modes far: in our tests a denser mesh raised one by half in one metal, and made a large imaginary one real in another.", "The values leave out spin–orbit coupling."], "caution": "Some of these results are doubtful; see the notes after them.", "structure": {"cell": {"a": 10.708, "c": 3.802}, "sites": [["Hf", "2a", 0, 0, 0], ["Hf", "8h", 0.3106, 0.3691, 0], ["Te", "8h", 0.0524, 0.2836, 0]], "relaxed_in": "r²SCAN", "starting_structure": "a calculated one from the Materials Project"}, "values": {"lines_allowed_by_symmetry": 10, "strongest_line_cm-1": null, "strongest_line_percent_of_area": null, "strongest_line_efficiency_1e-9_per_cm_per_sr": null, "total_efficiency_1e-9_per_cm_per_sr": null, "lines": [{"frequency_cm-1": 64, "symmetry": "Bg", "kinetic_energy_and_motion": "Te 55%, Hf 45%"}, {"frequency_cm-1": 65, "symmetry": "Ag", "kinetic_energy_and_motion": "Hf 63%, Te 37%"}, {"frequency_cm-1": 88, "symmetry": "Eg", "kinetic_energy_and_motion": "Hf 54%, Te 46%"}, {"frequency_cm-1": 89, "symmetry": "Bg", "kinetic_energy_and_motion": "Hf 94%"}, {"frequency_cm-1": 115, "symmetry": "Ag", "kinetic_energy_and_motion": "Hf 53%, Te 47%"}, {"frequency_cm-1": 143, "symmetry": "Bg", "kinetic_energy_and_motion": "Te 80%, Hf 20%"}, {"frequency_cm-1": 144, "symmetry": "Ag", "kinetic_energy_and_motion": "Te 58%, Hf 42%; stretches Hf–Te"}, {"frequency_cm-1": 149, "symmetry": "Eg", "kinetic_energy_and_motion": "Te 54%, Hf 46%; stretches Hf–Te"}, {"frequency_cm-1": 167, "symmetry": "Ag", "kinetic_energy_and_motion": "Te 58%, Hf 42%; stretches Hf–Te"}, {"frequency_cm-1": 168, "symmetry": "Bg", "kinetic_energy_and_motion": "Te 59%, Hf 41%; stretches Hf–Te"}], "optical_modes_by_where_symmetry_allows_them": {"Raman": "4Ag + 4Bg + 2Eg", "infrared": "2Au + 4Eu", "neither Raman nor infrared": "2Bu"}}, "ground_state": {"method": "r²SCAN", "program": "dft", "energy_above_hull_meV_per_atom": 27, "magnetic_order": "none"}, "notes_on_the_results": {"notes": ["In r²SCAN the crystal has no gap, so any laser would be in resonance.", "A separate calculation of its harmonic spectrum, by frozen waves, found no imaginary mode at its own wavevectors."]}, "run_times": {"this_property": ["r²SCAN DFPT Γ-point phonons with their ground state (9 atoms, 648 k-points): 2.0 h on 16 vCPUs (AMD EPYC)."]}}